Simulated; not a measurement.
{"formula": "Na2Ga2GeS6", "space_group": "Fdd2", "property": "relaxed structure and ground state", "method": {"name": "B3LYP", "program": "dft", "in_general": "The crystal is relaxed with density functional theory in a plane-wave PAW code, using B3LYP, a hybrid functional that was fitted to molecules, with a fifth of exact exchange, with spin. DFT starts from a learned potential's guess (PET-MAD or PET-OMat) where that lies near the starting structure, and from the starting structure too where the guess goes far. A few collinear magnetic orders are tried wherever a moment survives, and the relaxation keeps the starting symmetry unless such an order lowers it. All this is at 0 K, for perfectly ordered crystals, without zero-point energy, spin–orbit coupling, a Hubbard U or long-range dispersion forces. Here r²SCAN relaxes each crystal first and searches its magnetic orders. B3LYP then relaxes it again on a coarser k-mesh, and its energy is corrected to the usual mesh by the change that r²SCAN shows between the two. In HSE06, where we tested it, that leaves an error of about 2 meV per atom in an insulator, and up to 20 in a metal. Where both functionals give a crystal no moments and a gap of over 0.15 eV, and r²SCAN shows that the coarser mesh displaces its structure, that is corrected in the same way."}, "values": {"volume_Å3_per_atom": 25.24, "density_g_per_cm3": 2.69, "formation_energy_eV_per_atom": -0.967, "band_gap_eV": 3.88, "least_direct_gap_eV": 3.88, "magnetic_order": "none"}, "structure": {"cell": {"a": 12.673, "b": 23.347, "c": 7.506}, "sites": [["Na", "16b", 0.0837, 0.207, 0], ["Ga", "16b", 0.1061, 0.1181, 0.5396], ["Ge", "8a", 0, 0, 0.2602], ["S", "16b", 0.0556, 0.4279, 0.589], ["S", "16b", 0.0695, 0.3641, 0.0678], ["S", "16b", 0.1115, 0.2762, 0.6796]], "relaxed_in": "B3LYP", "starting_structure": "a measured one from the Crystallography Open Database", "before_relaxation": {"space_group": "Fdd2", "cell": {"a": 12.405, "b": 22.73, "c": 7.274}, "sites": [["Na", "16b", 0.0814, 0.2052, 0], ["Ga", "16b", 0.1151, 0.1153, 0.5307], ["Ge", "8a", 0, 0, 0.259], ["S", "16b", 0.0478, 0.4241, 0.5792], ["S", "16b", 0.0608, 0.3635, 0.0667], ["S", "16b", 0.1069, 0.2725, 0.6837]]}}, "measured": ["Measured at an unlisted temperature: a = 12.405 Å, b = 22.730 Å and c = 7.274 Å (Yohannan and Vidyasagar, Journal of Solid State Chemistry, 2016; COD 1561497). The relaxed volume is 8.3% larger. In the measured cell, the relaxed fractional coordinates put every atom within 0.14 Å of its measured place."], "notes_on_the_results": {"notes": ["Relaxed Na₂Ga₂GeS₆: space group Fdd2, 22 atoms in the primitive cell, 25.24 Å³ per atom, 2.69 g/cm³", "Neighbours: Na has 4 S (2 at 2.84, 1 at 2.92 and 1 at 2.98 Å) [NaS₄, with angles of 88 to 141°]. Ga has 4 S (1 at 2.27, 1 at 2.29 and 2 at 2.34 Å) [GaS₄ tetrahedron, angles 102 to 115°]. Ge has 4 S (2 at 2.23 and 2 at 2.25 Å) [GeS₄ tetrahedron]. S1 has 1 Ge at 2.23 Å, 1 Ga at 2.34 Å (Ge–S–Ga 103°) and 1 Na at 2.98 Å. S2 has 2 Ga at 2.27 and 2.29 Å (108° apart) and 1 Na at 2.84 Å. S3 has 1 Ge at 2.25 Å, 1 Ga at 2.34 Å (Ge–S–Ga 108°) and 2 Na at 2.84 and 2.92 Å. The shortest Ga–Ge distance is 3.59 Å and Ga–Ga 3.70 Å.", "Formation energy: −0.967 eV per atom, from bcc Na (space group Im-3m), α-Ga (space group Cmce), Ge (space group Fd-3m) and orthorhombic S₈ (space group Fddd).", "Magnetism: no moments.", "r²SCAN had relaxed the crystal to 23.74 Å³ per atom.", "Band gap (B3LYP): 3.88 eV, direct, at Γ. On this structure r²SCAN's gap is 3.02 eV, and direct."]}, "run_times": {"this_calculation": ["r²SCAN single point, 3 runs (22 atoms): from 10 s (9 k-points) to 28 s (21 k-points, spin-polarised) on 4 vCPUs (AMD EPYC), summing to 62 s.", "r²SCAN single point (22 atoms, 75 k-points): 11 s on 16 vCPUs (AMD EPYC).", "r²SCAN relaxation (22 atoms, 21 k-points, 5 steps): 9 s on 16 vCPUs (AMD EPYC).", "B3LYP relaxation (22 atoms, 9 k-points, 7 steps): 88 s on 16 vCPUs (AMD EPYC).", "r²SCAN single point with band energies (22 atoms, 15 k-points, bands at 27 k-points): 15 s on 16 vCPUs (Intel Xeon).", "r²SCAN single point with band energies (22 atoms, 15 k-points, bands at 4 k-points): 14 s on 4 vCPUs (AMD EPYC).", "B3LYP single point with band energies (22 atoms, 15 k-points, bands at 2 k-points): 37 s on 16 vCPUs (AMD EPYC).", "Together these used 48 vCPU-minutes."]}}